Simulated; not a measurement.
{"step": "Rh(CH2CHCHCH2)* + O* → Rh(CH2CHCHCH)* + OH*", "face": "Rh(111)", "about": "Part of a network of reactions for the thermal atomic layer deposition of Rh on itself. The slab was cut from the crystal at rev-vdW-DF2's lattice (a = 3.811 Å), and is 6.6 Å thick, with its lowest 50% of atoms held. In rev-vdW-DF2's tests of this slab with Cl, CO and an adatom, a finer k-mesh than the energies' moved an energy of adsorption by up to 0.01 eV (0.6%), a wider cell (where the site was the same) by 0.04 eV (2.1%), and more held layers by 0.06 eV (3.0%), where the percentages are of those energies' mean size. The clean slab has no moment in rev-vdW-DF2, but r²SCAN+rVV10 has a magnetic state that is 3 meV an atom lower, which isn't used.", "method": "Plane-wave PAW DFT in our DFT code. rev-vdW-DF2 made the structures and vibrations, from starts that learned potentials proposed, and r²SCAN+rVV10, optB88-vdW and RPBE are single points on those structures. optB88-vdW is close kin to rev-vdW-DF2, so their agreement shows little, and RPBE has no dispersion, so it binds large fragments too weakly. A star marks what is adsorbed. Each fragment is alone in its cell on a clean face, where a film that grows is crowded and rough. Energies are electronic, with no zero-point energy unless they say so. The slab is Rh64, with its lowest 32 atoms held, in a cell of 1.01 nm² by 25 Å, with a dipole correction. Its k-mesh is 2×2 shifted for structures and 3×3 shifted for energies, which are extrapolated from a Gaussian smearing of 0.2 eV. Each energy had a search for lower electronic states. rev-vdW-DF2's also tested for a magnet, and the other methods have spin only where it found one. Wavenumbers are with the slab held still, so by the reduced mass the stretch of a bond to one of its atoms is too low, by up to about half where that atom is much the lighter. Reactants and products are each at their lowest found, and apart, from runs that aren't among those timed here. Atoms count as bonded within 1.22 times the sum of their covalent radii plus 0.1 Å, and hollows of different stacking aren't told apart.", "search": "The learned potential PET-MAD began 18 scans and 40 guesses with the bonds half made, and refined the lowest, which it also tried at 24 other places. Another learned potential climbed from 32 copies of the lowest tops. DFT tried 4 of the lowest paths, and a lower one may exist. Moves between sites and conformers are taken to be faster than the step. One calculator jumped between all these structures, which is the likely cause of any warning on its trajectory's energy.", "known_errors": ["Against 15 barriers of small molecules on Ru, Rh, Ir and NiAl, derived from measurements (three are those of functionals that match molecular beams, one of them RPBE), the mean absolute error was 0.41 eV (46% of the mean size) in rev-vdW-DF2, 0.50 (55%) in r²SCAN+rVV10, 0.35 (39%) in optB88-vdW and 0.16 (18%) in RPBE. On average rev-vdW-DF2 put the 7 from the gas 0.56 eV (77%) too low, the 5 splittings on the surface 0.29 eV (31%) too low and the 3 recombinations 0.28 eV (22%) too high. In rev-vdW-DF2, 29 differences between them of over 0.2 eV (0.87 on average) were 58% off, and 86% had the right sign. So rev-vdW-DF2 missed our pass mark (0.2 eV and 25%, with differences under 50% off and 85% right in sign). RPBE met it. Trends between faces are barely tested. No measured case had a halogen, a precursor or a large ligand, or was on Mo or a silicide.", "In all 26 whole reactions that were checked against tabulated enthalpies (of metal halides, carbonyls and RuO₄), all four methods put the way from the gaseous precursor to the film too far uphill, by a mean 1.6 to 1.9 eV a molecule (47% to 57% of the mean size). Their spread doesn't show this error, and how it's shared among the steps is unknown.", "A random 162 steps were searched again on PET-MAD alone, about three times as hard and from another seed. In rev-vdW-DF2 its top was over 0.1 eV lower (about 14% of a typical barrier) in 24, and that much higher in 11. Only 10 of the lower ones were converged saddles that lead to the products, and those were at most 0.5 eV lower.", "As a test of the program alone, VASP made r²SCAN+rVV10 single points on the same structures for 1099 steps of smaller fragments without spin. Its barriers differed from our DFT code's by a mean 0.004 eV (0.6% of their mean size), and by at most 0.03."], "outcome": "The top is a saddle that was converged on DFT's forces, with a negative curvature along its mode. DFT relaxations from its two sides gave the structures before and after it. Those could stop at 0.05 eV/Å, so either may be a shelf and no true minimum.", "top_above_the_reactants_eV": {"rev-vdW-DF2": 1.49, "r²SCAN+rVV10": 1.6, "optB88-vdW": 1.57, "RPBE": 1.37, "range": "0.23 eV, 15% of their mean size (0.11 eV without RPBE)"}, "reaction_energy_eV": {"rev-vdW-DF2": 0.08, "r²SCAN+rVV10": -0.01, "optB88-vdW": 0.15, "RPBE": 0.4, "range": "0.41 eV, 256% of their mean size (0.16 eV without RPBE)", "signs": "too near zero to tell"}, "rates": {"about": "By transition-state theory, at kT/h over the highest in free energy of the top and the two sides, with no tunnelling, diffusion or count of equivalent paths. Where two fragments meet, a constant is per site, and is to be multiplied by both coverages. The adsorbate's atoms vibrate harmonically on a rigid slab, with imaginary modes and those under 50 cm⁻¹ raised to that, which understates the entropy of what is loosely bound.", "°C": [200, 300, 400], "forward": {"rev-vdW-DF2_zero_point_change_to_the_top_eV": -0.15, "rev-vdW-DF2_prefactor_over_the_top_at_300_°C_per_s": "6.5e+12", "log10_rate_constant_per_s": {"rev-vdW-DF2": [-1.5, 1.0, 2.8], "r²SCAN+rVV10": [-2.7, 0.1, 2.0], "optB88-vdW": [-2.3, 0.4, 2.3], "RPBE": [-0.2, 2.1, 3.8], "range": [2.5, 2.0, 1.8], "range_without_RPBE": [1.2, 0.9, 0.8]}}, "backward": {"rev-vdW-DF2_zero_point_change_to_the_top_eV": -0.09, "rev-vdW-DF2_prefactor_over_the_top_at_300_°C_per_s": "1.8e+13", "log10_rate_constant_per_s": {"rev-vdW-DF2": [-0.8, 1.6, 3.4], "r²SCAN+rVV10": [-2.9, -0.1, 1.9], "optB88-vdW": [-0.9, 1.6, 3.4], "RPBE": [3.9, 5.6, 6.7], "range": [6.8, 5.7, 4.8], "range_without_RPBE": [2.1, 1.7, 1.5]}}}, "in_rev-vdW-DF2": {"apart": {"Rh(CH2CHCHCH2)*": "Rh to 3 Rh; C to 1 Rh (×2)", "O*": "O to 3 Rh", "Rh(CH2CHCHCH)*": "Rh to 3 Rh; C to 1 Rh (×4)", "OH*": "O to 3 Rh"}, "along_the_path": {"before": {"eV_against_the_top_on_the_structures_mesh": -1.35, "parting_C2–H4_Å": 1.09, "forming_H4–O12_Å": 2.75, "bonded": "Rh to 3 Rh; O to 3 Rh"}, "top": {"eV_against_the_top_on_the_structures_mesh": 0.0, "parting_C2–H4_Å": 1.39, "forming_H4–O12_Å": 1.24, "bonded": "Rh to 3 Rh; C to 1 Rh; O to 2 Rh"}, "after": {"eV_against_the_top_on_the_structures_mesh": -0.85, "parting_C2–H4_Å": 4.07, "forming_H4–O12_Å": 0.97, "bonded": "Rh to 3 Rh; C to 1 Rh; O to 3 Rh"}}, "at_the_top": {"bonds_to_the_slab_Å": {"Rh1–Rh(s)": [2.44, 2.66, 2.68], "C2–Rh(s)": [2.21], "O12–Rh(s)": [2.05, 2.05]}, "own_bonds_Å": {"Rh1–C2": 2.14, "C2–H4": 1.39, "Rh1–C5": 2.08, "C2–C5": 1.46, "Rh1–C7": 2.15, "C5–C7": 1.44, "Rh1–C9": 2.18, "C7–C9": 1.42, "H4–O12": 1.24}, "bader_charge_e": -0.46, "bader_charges_e": {"Rh1": 0.28, "C2": -0.31, "C5": -0.07, "C7": -0.07, "C9": -0.1, "O12": -0.85}, "work_function_eV": {"clean": 5.43, "with_it": 4.55}, "d_band_centre_of_the_bonded_atoms_when_clean_eV": -1.77, "largest_move_of_a_slab_atom_Å": 0.15, "wavenumbers_cm-1": "1477i 52 75 89 133 144 166 261 292 335 371 423 472 491 522 620 693 793 857 884 922 962 1005 1051 1124 1144 1196 1217 1352 1383 1461 2960 3040 3048 3065 3122", "structure_Å": "Rh1 0.00 0.00 2.07; C2 -0.65 -2.03 2.31; H3 -1.72 -2.01 2.56; H4 -0.38 -3.34 1.94; C5 0.29 -1.63 3.34; H6 1.28 -2.10 3.40; C7 0.03 -0.48 4.17; H8 0.84 -0.11 4.80; C9 -1.11 0.32 3.92; H10 -2.09 -0.11 3.67; H11 -1.15 1.32 4.38; O12 -0.29 -4.51 1.52; Rh(s) -0.29 -1.81 0.14; Rh(s) -1.66 0.54 0.04; Rh(s) 1.11 0.56 -0.03; Rh(s) -1.63 -4.16 0.02; Rh(s) 1.09 -4.15 0.05"}}, "run_times": ["a search for a fragment's poses with the learned potential PET-MAD (75 atoms): 556 s on 16 vCPUs (AMD EPYC).", "a search for a step's saddles with the learned potential PET-MAD (76 atoms): 1,617 s on 16 vCPUs (Intel Xeon).", "rev-vdW-DF2 search for a saddle and its ends in our DFT code, with the learned potential PET-MAD choosing the steps, 2 runs (76 atoms): 696 to 762 s each on 16 vCPUs (AMD EPYC, Intel Xeon).", "rev-vdW-DF2 relaxation of a slab in our DFT code (64 atoms): 27 s on 16 vCPUs (AMD EPYC).", "rev-vdW-DF2 single point on a slab in our DFT code, with a search for lower electronic states, 3 runs (64 to 76 atoms): 18 to 889 s each on 16 vCPUs (AMD EPYC, Intel Xeon).", "r²SCAN+rVV10 single point on a slab in our DFT code, with a search for lower electronic states, 2 runs (64 to 76 atoms): 101 to 215 s each on 16 vCPUs (AMD EPYC, Intel Xeon).", "optB88-vdW single point on a slab in our DFT code, with a search for lower electronic states, 2 runs (64 to 76 atoms): 40 to 41 s each on 16 vCPUs (AMD EPYC).", "RPBE single point on a slab in our DFT code, with a search for lower electronic states, 2 runs (64 to 76 atoms): 29 to 50 s each on 16 vCPUs (AMD EPYC).", "searches for saddles and their ends with a learned potential, and not DFT (76 atoms): 12 s on one shared H100.", "rev-vdW-DF2 force constants of an adsorbate by finite differences in our DFT code, 2 runs (76 atoms): 539 to 724 s each on 16 vCPUs (AMD EPYC, Intel Xeon)."]}